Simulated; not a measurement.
{"formula": "C8H9BCuF6N4", "space_group": "P4/nbm", "property": "effective masses", "method": {"name": "r²SCAN+rVV10 without spin–orbit coupling or phonons, as the bare bands' conductivity masses, averaged over each edge's carriers at 300 K", "program": "The DFT code and BoltzTraP2 26.3.1", "known_error": "We have no test on magnets or on bands as narrow as its electrons', whose masses depend strongly on the functional, and whose real carriers often hop as small polarons."}, "notes": ["A carrier's mass is the harmonic mean over directions.", "The distance to the next band is the least at one k-point, among the states within 0.1 eV of the edge.", "The moments are held in their order, which a real crystal may have lost at 300 K. Another order, even of nearly the same energy, can halve or double a heavy mass.", "Values are capped at 50 mₑ. A heavier mass is only rough, and the interpolation's noise can make it far too light.", "The remaining notes are on the crystal's structure and ground state.", "Without a U, the gap in r²SCAN+rVV10 of a compound with moments on an open d shell can be several times too narrow.", "r²SCAN+rVV10 can choose the wrong magnetic order, or give one to a crystal that really has none."], "caution": "Some of these results are doubtful; see the notes after them.", "structure": {"origin_choice": 2, "cell": {"a": 9.549, "c": 6.597}, "sites": [["Cu", "2a", 0.25, 0.25, 0], ["B", "2d", 0.75, 0.25, 0.5], ["C", "16n", 0.0087, 0.0938, 0.1512], ["N", "8i", 0.1013, 0.1013, 0], ["H", "2b", 0.25, 0.25, 0.5], ["H", "16n", 0.0167, 0.1698, 0.2723], ["F", "4g", 0.25, 0.25, 0.3298], ["F", "8m", 0.1646, 0.8354, 0.3781]], "relaxed_in": "r²SCAN+rVV10", "starting_structure": "a measured one from the Crystallography Open Database"}, "values": {"electron_mass_mₑ": "over 50", "electron_masses_by_direction_mₑ": {"in the ab plane": "over 50", "along c": "over 50"}, "electron_density_of_states_mass_mₑ": 21, "effective_density_of_conduction_states_at_300_K_per_cm3": 2.5e+21, "conduction_bottom_at": "M", "distance_to_the_next_conduction_band_of_its_spin_eV": 0.44, "hole_mass_mₑ": 2.1, "hole_masses_by_direction_mₑ": {"in the ab plane": 46, "along c": 0.74}, "hole_density_of_states_mass_mₑ": 4.1, "effective_density_of_valence_states_at_300_K_per_cm3": 2.1e+20, "valence_top_at": "A", "distance_to_the_next_valence_band_of_its_spin_eV": 0.35}, "ground_state": {"method": "r²SCAN+rVV10", "program": "dft", "energy_above_hull_meV_per_atom": 228, "magnetic_order": "antiferromagnetic"}, "notes_on_the_results": {"notes": ["The conduction band comes within 0.02 eV of its bottom at A too.", "Electrons, whose edge lies at M: 510 mₑ in the ab plane and 1000 along c, with a harmonic mean of 620. Their band comes within 0.02 eV of that edge at A, where the gap counts as direct. Their density-of-states mass, with all bands and valleys, is 21.4 mₑ. At the edge's own wavevector, the next band of its spin lies 0.59 eV higher. Among the states within 0.1 eV of the edge, that vertical distance falls to about 0.44 eV.", "HSE06 puts the conduction bottom at Z, so the electrons' masses may differ from these.", "The gap of these bands, 1.46 eV, is well under HSE06's, 3.86, but HSE06 can overstate the gaps of such compounds, so either may be the nearer."]}, "run_times": {"this_property": ["r²SCAN+rVV10 single point with band energies, 5 runs (58 atoms, 72 k-points, spin-polarised): from 63 s (bands at 18 k-points) to 4.8 min (bands at 320 k-points) on 16 vCPUs (AMD EPYC), summing to 15 min.", "BoltzTraP2, band interpolation and Boltzmann transport (58 atoms, 10 bands, 185 irreducible k-points): 3 s on 4 vCPUs (Intel Xeon).", "Together these used 4.0 vCPU-hours."]}}